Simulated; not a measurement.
{"formula": "RhAs3", "space_group": "Im-3", "property": "vacancy", "of": {"defect": "As vacancy", "charge": 0}, "method": {"name": "r²SCAN supercell, relaxed in a fixed cell", "program": "dft", "known_error": "In 25 pure metals the vacancy's energy was 0.3 eV from the measured one on average and up to 1.1 eV off; no alloy or metallic compound was checked, and of magnetic compounds only two oxides, whose O vacancies were 0.3 and 0.9 eV too high."}, "caution": "The crystal's structure or ground state is in some doubt; see the notes after the results.", "structure": {"cell": {"a": 8.499}, "sites": [["Rh", "8c", 0.25, 0.25, 0.25], ["As", "24g", 0, 0.1457, 0.3485]], "relaxed_in": "r²SCAN", "starting_structure": "a measured one from the Crystallography Open Database"}, "values": {"formation_energy_with_its_atom_put_in_its_element_eV": null, "element_as": null, "change_of_net_moment_muB": null}, "ground_state": {"method": "r²SCAN", "program": "dft", "energy_above_hull_meV_per_atom": 0, "magnetic_order": "none"}, "notes_on_the_results": {"notes": ["Its energy isn't settled. It seems to shift the Fermi level of so small a supercell, which can make its energy far too high. In a supercell of 64 atoms that repeats every 12.0 Å, the calculation gave 3.15 eV for the vacancy, against black As (space group Cmce, not its usual form). The cell's net moment changed by 0.91 μB. A lone vacancy's energy in this crystal may be very different, so nothing here counts as a value. A learned potential (PET-OMat) gave DFT its first guess.", "The remaining notes are on the crystal's structure and ground state.", "The ground state's bands, in r²SCAN, touch or overlap only slightly, and that functional can close a real gap."]}, "run_times": {"this_property": ["The learned potential PET-OMat, relaxations of a supercell with a vacancy (63 atoms, 1 defect position): 36 s on 16 vCPUs (AMD EPYC).", "r²SCAN relaxation in a fixed cell, 5 runs (16 k-points): from 68 s (64 atoms, 4 steps) to 2.1 min (63 atoms, spin-polarised, 4 steps) on 16 vCPUs (AMD EPYC), summing to 8.2 min.", "r²SCAN single point, 7 runs: from 10 s (16 atoms, 500 k-points) to 6.7 min (63 atoms, 5×5×5 k-mesh, spin-polarised) on 16 vCPUs (AMD EPYC), summing to 13 min.", "r²SCAN single point (16 atoms, 4×4×4 k-mesh): 9 s on 4 vCPUs (AMD EPYC).", "Together these used 5.9 vCPU-hours.", "Its runs, timed or not, include those on the perfect crystal, but not any shared ones behind its element's energy."]}}